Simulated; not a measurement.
{"property": "formation energy and charge levels of a defect in a 2D semiconductor or insulator", "host": "monolayer h-BN (honeycomb)", "formula": "BN", "defect": "Ge on a site of B beside an adatom of H", "symbol": "Ge_B–H_ad", "series": ["Atoms on a site of B, beside an adatom of H, in monolayer h-BN, with what is put in changing", "Monolayers with Ge on the site of a cation beside H as an adatom, with the host changing"], "method": "Plane-wave PAW DFT in our DFT code, on a free-standing monolayer that repeats only in its plane, with no symmetry and no vibrations. r²SCAN+rVV10 made 103 rough relaxations in a cell of 50 sites at one k-point, from different sites, remade bonds, random moves and net spins, and from the lowest neutral shapes among 120 relaxations in the learned potential PET-MAD and in another. r²SCAN+rVV10 relaxed the lowest few at each charge in the main cell of 162 sites at Γ, and HSE06, which has no dispersion here, relaxed the lowest few of those, and each charge's shape at the next. r²SCAN+rVV10 also tried HSE06's lowest. rev-vdW-DF2 relaxed only r²SCAN+rVV10's lowest, or failing that HSE06's. Each of these three functionals has its own lattice, which is held. Forces were brought under 0.025 eV/Å. The charges from −2 to +2 were tried. The screened hybrid is a single point on HSE06's structure. It is r²SCAN with a share of exact exchange that follows the sheet's calculated screening, from 18% at short range to 100% at long range. Spin–orbit coupling is only in the values that name it, which are single points with any moment along the normal. Each listed charge's lowest state in the main cell was tested by our DFT code's search for lower electronic states. A charged cell is corrected to a lone defect by our own form of the dielectric-slab correction (after Komsa and others, Phys. Rev. X 4, 031044), with r²SCAN+rVV10's static polarisabilities and the far atoms' potentials.", "lab_check_and_known_error": "This kind missed its lab check for levels, sites and ionisation energies, and passed it for the type of doping. The levels were measured by tunnelling in Mo and W dichalcogenides on substrates, while these sheets are free, and are themselves uncertain by 0.1 to 0.35 eV. With spin–orbit shifts added, HSE06's one-electron levels missed 21 measured depths by 0.30 eV on average (14% of the gap, against a mark of 10%), mostly by being shallower, and ordered 87% of clearly different pairs rightly. Its charge transition levels missed 12 by 0.29 eV (15%), the screened hybrid's by 0.27 (14%), and both ordered only 55% rightly. HSE06 had the measured type of doping in 24 of 26 cases, and the site, shape or spin in 10 of 14, some of them measured on thicker crystals, and two hosts' ionisation energies missed by 3% on average. Before doubtful measurements were set aside those were 25 of 29, 10 of 15 and, for three hosts, 6%. No formation energy was checked against a measurement. In r²SCAN+rVV10, and mostly in Mo and W dichalcogenides, a cell about twice as large moved formation energies and levels by 0.02 eV on average (under 1% of the mean energy or gap), though a shallow carrier's can move by 0.2. In that functional VASP repeated 49 formation energies to 0.02 eV on average (0.7% of their mean size), and 99 levels to under 0.01 eV (0.3% of the gap). In 59 cases from across this kind, a search with three times the starts found an HSE06 state that was over 0.1 eV lower (4% of a typical gap) at 10 of 195 charges, by up to 0.85 eV, though at none in a Mo or W dichalcogenide.", "definitions": "A defect counts as named while its guests stay near their sites and no other atom leaves its own by most of a bond. Other defects of the same atoms, such as swaps, weren't searched in full. Charge transition levels are thermodynamic, between the lowest shapes and spins found at each charge, and include the weakly screened energy of charging a sheet in vacuum. Of the band gaps, only the screened hybrid's and G₀W₀'s have that energy too, so a level just beyond another method's edge (a negative depth) can be inside a free sheet's gap. The screened hybrid's depths can be a few tenths of an eV too large, as its gap is mostly wider than G₀W₀'s and lacks spin–orbit coupling. A substrate or a dielectric would narrow the gap, and make donors and acceptors shallower. A carrier spreads over the cell if its mean weight on the outer half of the atoms is over 60% of that on all. A charge that is only such a carrier isn't counted, and a method that doesn't hold a charge has no value for its levels. A defect that is positive at mid-gap acts as a donor, and one that is negative as an acceptor, while a neutral one may still be a deep trap. There two charges are given where a level lies within 0.1 eV, and a neutral defect's spread carrier counts as given up. The screening length is 2π times the in-plane polarisability. One-electron levels are Kohn–Sham eigenvalues above that method's valence band, aligned by the far atoms with no charge correction. They're among the ten bands on either side of the last filled one, less those that spread over the cell. Without spin or spin–orbit coupling each holds two electrons. HSE06's solid reservoirs have r²SCAN+rVV10's cells, which are scaled to its own minimum unless they hold layers, chains or molecules. In a limit that is rich in one of the host's elements, the monolayer sets the other's, and no further compound is considered. A method in which the monolayer is unstable against its elements has no such limits. Heights count from the bent sheet, and nearest atoms are in Å from the defect's middle, with z along the normal. Moments are Hirshfeld's. A small v is a vacancy.", "notes": ["The bottom of this sheet's conduction band is a weakly bound state near the vacuum level, so depths from it are less sure.", "Ge_B–H_ad(+1) bends or strains the whole cell, so its energy depends on the cell's size.", "Ge_B–H_ad(-1) bends or strains the whole cell, so its energy depends on the cell's size.", "In HSE06 the level to the charge +2 lies well inside the valence band, and isn't listed.", "At the charge -2, HSE06 didn't hold a further electron at the defect."], "host_values": {"lattice_constants_Å": {"HSE06": [2.495], "r²SCAN+rVV10": [2.499], "rev-vdW-DF2": [2.509]}, "bonds_in_HSE06_Å": {"B–N": [1.44]}, "band_gap_eV": {"HSE06": 5.67, "screened hybrid": 7.72, "r²SCAN+rVV10": 5.21, "rev-vdW-DF2": 4.36, "r²SCAN+rVV10 with spin–orbit coupling": 5.21, "G₀W₀ from r²SCAN, on HSE06's structure": 7.34}, "valence_band_from_the_vacuum_eV": {"HSE06": -6.57, "screened hybrid": -7.85, "r²SCAN+rVV10": -6.04, "rev-vdW-DF2": -5.97, "r²SCAN+rVV10 with spin–orbit coupling": -6.04}, "static_screening_length_in_r²SCAN+rVV10_Å": 8.6, "formation_energy_eV_per_formula_unit": {"HSE06": -2.67, "r²SCAN+rVV10": -2.69, "rev-vdW-DF2": -2.55}}, "formation_energy_when_neutral_eV": {"caution": "Some of these results are doubtful; see the notes after them.", "from diamond-structure Ge, H₂ gas and α-B": {"HSE06": 3.54, "r²SCAN+rVV10": 3.5, "rev-vdW-DF2": 3.55}, "on the two limits": "They are lower bounds, since a guest's own compounds with the host's elements may form first, which can raise them by several eV.", "B-rich, with Ge from diamond-structure Ge and H from H₂ gas": {"HSE06": 3.54, "r²SCAN+rVV10": 3.5, "rev-vdW-DF2": 3.55}, "N-rich, with Ge from diamond-structure Ge and H from H₂ gas": {"HSE06": 0.87, "r²SCAN+rVV10": 0.81, "rev-vdW-DF2": 1.0}, "notes_on_the_results": {"caution": ["The defect bends or strains the whole cell, so its energies depend on the cell's size, and a substrate would change them."]}}, "energy_to_part_it_into_its_two_neutral_defects_eV": {"HSE06": 3.59, "r²SCAN+rVV10": 3.53, "rev-vdW-DF2": 3.52}, "charge_with_the_Fermi_level_at_mid_gap": {"HSE06": "0", "screened hybrid": "0", "r²SCAN+rVV10": "0", "rev-vdW-DF2": "0"}, "charges_stable_within_the_gap": {"HSE06": [0], "screened hybrid": [1, 0, -1]}, "charge_transition_levels": [{"transition": "(+1/0)", "from_the_vacuum_eV": {"HSE06": -7.06, "screened hybrid": -7.14, "r²SCAN+rVV10": -6.99, "rev-vdW-DF2": -6.8, "r²SCAN+rVV10 with spin–orbit coupling": -6.99}, "above_the_valence_band_eV": {"HSE06": -0.5, "screened hybrid": 0.71, "r²SCAN+rVV10": -0.95, "rev-vdW-DF2": -0.83, "r²SCAN+rVV10 with spin–orbit coupling": -0.95}, "below_the_conduction_band_eV": {"HSE06": 6.16, "screened hybrid": 7.01, "r²SCAN+rVV10": 6.15, "rev-vdW-DF2": 5.19, "r²SCAN+rVV10 with spin–orbit coupling": 6.15}}, {"transition": "(0/-1)", "from_the_vacuum_eV": {"HSE06": -0.8, "screened hybrid": -0.82, "r²SCAN+rVV10": -0.91, "rev-vdW-DF2": -1.39, "r²SCAN+rVV10 with spin–orbit coupling": -0.91}, "above_the_valence_band_eV": {"HSE06": 5.76, "screened hybrid": 7.02, "r²SCAN+rVV10": 5.13, "rev-vdW-DF2": 4.59, "r²SCAN+rVV10 with spin–orbit coupling": 5.13}, "below_the_conduction_band_eV": {"HSE06": -0.1, "screened hybrid": 0.7, "r²SCAN+rVV10": 0.07, "rev-vdW-DF2": -0.22, "r²SCAN+rVV10 with spin–orbit coupling": 0.07}}], "agreement_of_the_methods": "HSE06, r²SCAN+rVV10 and rev-vdW-DF2 agree on the sign of the formation energy from the elements, and span 0.05 eV, or 1% of the largest. HSE06, screened hybrid, r²SCAN+rVV10 and rev-vdW-DF2 agree on its charge at mid-gap. From the vacuum, the 4 functionals' (+1/0) levels span 0.34 eV, or 6% of HSE06's gap. From the vacuum, the 4 functionals' (0/-1) levels span 0.59 eV, or 10% of HSE06's gap.", "states": [{"charge": 1, "method": "HSE06", "net_spin_μB": 1, "structure": "One Ge lies 1.05 Å along the normal and 0.10 Å sideways from a site of B, with 3 N at 1.79 (×2) and 1.97 Å. One H lies 1.00 Å along the normal and 0.83 Å sideways from a site of B, with 1 N at 1.02 Å. The sheet bends by 0.5 Å across the cell. The Ge and the H are 2.29 Å apart.", "largest_moments_μB": ["Ge 0.57", "N 0.11", "N 0.11", "N 0.07"], "Bader_charges_e": ["Ge +1.61", "H +0.43"], "one_electron_levels_in_the_gap_eV": {"HSE06": ["4.76: up, empty, 46% on B, 26% on Ge, 24% on N", "5.06: up, empty, 58% on B, 28% on N, 12% on Ge", "5.11: up, empty, 37% on B, 29% on N, 19% on H, 15% on Ge", "5.56 (×2): up, empty, 55% on B, 32% on N, 7% on Ge, 6% on H", "1.15: down, empty, 56% on Ge, 34% on N, 9% on B", "4.90: down, empty, 60% on B, 23% on N, 12% on Ge, 5% on H", "5.15: down, empty, 64% on B, 27% on N, 6% on Ge", "5.33: down, empty, 32% on B, 32% on N, 22% on H, 13% on Ge", "5.64 (×2): down, empty, 60% on B, 31% on N, 7% on Ge"], "r²SCAN+rVV10 with spin–orbit coupling": ["0.29: empty", "4.02: empty", "4.17: empty", "4.34: empty", "4.42: empty", "4.48: empty", "4.71: empty", "4.84: empty", "4.89: empty", "5.03 (×2): empty", "5.17 (×3): empty", "5.20: empty"]}, "charge_correction_eV": 0.92, "nearest_atoms": ["Ge -0.18 0.10 1.45", "H 0.45 -0.26 -0.72", "N 1.02 -0.59 0.06", "N -0.24 1.76 0.76", "N -1.64 -0.67 0.76", "B 2.31 0.19 0.13", "B 0.99 -2.09 0.13", "B 1.00 2.39 0.41", "B -1.57 -2.06 0.40", "B -1.54 2.38 0.57", "B -2.83 0.14 0.57", "N -0.28 -2.73 0.25", "N 2.23 1.61 0.24", "N -2.76 1.60 0.58"], "next_states_found": [{"higher_by_eV": {"HSE06": 0.22}, "net_spin_μB": 1, "structure": "One Ge lies 1.05 Å along the normal and 0.15 Å sideways from a site of B, with 3 N at 1.79 (×2) and 1.92 Å. One H lies 1.53 Å from the sheet's middle plane, leaning from its nearest atom, with 1 N at 1.02 Å. The sheet bends by 0.9 Å across the cell. The Ge and the H are 2.39 Å apart."}]}, {"charge": 0, "method": "HSE06", "net_spin_μB": 0, "structure": "One Ge lies 0.97 Å along the normal from a site of B, with 1 H at 1.53 Å and 3 N at 1.80 Å. One H lies 2.49 Å along the normal from a site of B, with 1 Ge at 1.53 Å. The sheet bends by 0.8 Å across the cell. The Ge and the H are 1.52 Å apart.", "Bader_charges_e": ["Ge +2.06", "H -0.34"], "one_electron_levels_in_the_gap_eV": {"HSE06": [], "r²SCAN+rVV10 with spin–orbit coupling": []}, "nearest_atoms": ["Ge 0.00 0.00 1.75", "H 0.00 0.00 3.27", "N 0.00 1.64 1.01", "N 1.42 -0.82 1.01", "N -1.42 -0.82 1.01", "B 1.29 -2.20 0.68", "B 1.26 2.22 0.68", "B -1.27 2.22 0.68", "B 2.55 -0.02 0.68", "B -1.29 -2.21 0.68", "B -2.56 -0.02 0.69", "N 2.50 1.44 0.65", "N 0.00 -2.89 0.65", "N -2.51 1.45 0.66"], "next_states_found": [{"higher_by_eV": {"HSE06": 0.56}, "net_spin_μB": 0, "structure": "One Ge lies 1.37 Å along the normal and 0.17 Å sideways from a site of B, with 3 N at 1.90 (×2) and 2.22 Å. One H lies 0.81 Å along the normal and 0.60 Å sideways from a site of B, with 1 N at 1.01 Å. The sheet bends by 0.5 Å across the cell. The Ge and the H are 2.30 Å apart."}]}, {"charge": -1, "method": "HSE06", "net_spin_μB": 1, "structure": "One Ge lies 1.76 Å along the normal and 0.13 Å sideways from a site of B, with 2 N at 1.99 Å. From it, that site's other neighbours are 1 N at 2.97 Å. One H lies 0.55 Å along the normal and 0.51 Å sideways from a site of B, with 1 N at 1.01 Å. The sheet bends by 0.5 Å across the cell. The Ge and the H are 2.54 Å apart.", "largest_moments_μB": ["Ge 0.72"], "Bader_charges_e": ["Ge +0.56", "H +0.44"], "one_electron_levels_in_the_gap_eV": {"HSE06": ["0.21: up, filled, 83% on N, 12% on B, 5% on Ge", "0.41: up, filled, 69% on N, 18% on Ge, 11% on B", "0.95: up, filled, 80% on N, 17% on B", "1.09: up, filled, 54% on N, 34% on Ge, 11% on B", "4.29: up, filled, 70% on Ge, 16% on N, 12% on B", "0.24: down, filled, 85% on N, 12% on B", "0.53: down, filled, 75% on N, 12% on Ge, 11% on B", "0.96: down, filled, 80% on N, 17% on B", "1.39: down, filled, 49% on Ge, 40% on N, 9% on B"], "r²SCAN+rVV10 with spin–orbit coupling": ["0.11 (×2): filled", "0.23 (×2): filled", "0.44: filled", "0.55: filled", "1.02 (×3): filled", "1.24: filled", "3.98: filled"]}, "charge_correction_eV": 0.96, "nearest_atoms": ["Ge -0.23 0.12 2.13", "H 0.34 -0.19 -0.33", "N 1.21 -0.69 -0.35", "N -1.44 -0.74 0.81", "N -0.08 1.62 0.82", "B 1.14 -2.09 -0.08", "B 2.38 0.07 -0.07", "B -1.37 -2.08 0.39", "B 1.12 2.23 0.41", "B -2.61 0.03 0.58", "B -1.33 2.24 0.59", "N -0.11 -2.80 0.14", "N 2.37 1.50 0.15", "N -2.60 1.50 0.57"], "next_states_found": [{"higher_by_eV": {"HSE06": 0.3}, "net_spin_μB": 1, "structure": "One Ge lies 1.27 Å along the normal and 0.06 Å sideways from a site of B, with 1 H at 1.67 Å and 3 N at 1.88 (×2) and 1.98 Å. One H lies 2.49 Å along the normal and 1.25 Å sideways from a site of B, with 1 Ge at 1.67 Å. The sheet bends by 1.0 Å across the cell. The Ge and the H are 1.68 Å apart."}]}], "lowest_neutral_shapes_of_the_search": [{"method": "r²SCAN+rVV10, roughly, in the small cell", "above_the_lowest_eV": 0.0, "net_spin_μB": 0, "structure": "One Ge lies 0.98 Å along the normal from a site of B, with 1 H at 1.52 Å and 3 N at 1.80 Å. One H lies 2.50 Å along the normal from a site of B, with 1 Ge at 1.52 Å. The sheet bends by 0.6 Å across the cell. The Ge and the H are 1.53 Å apart."}, {"method": "r²SCAN+rVV10, roughly, in the small cell", "above_the_lowest_eV": 0.48, "net_spin_μB": 0, "structure": "One Ge lies 1.36 Å along the normal and 0.17 Å sideways from a site of B, with 3 N at 1.90 (×2) and 2.22 Å. One H lies 0.84 Å along the normal and 0.61 Å sideways from a site of B, with 1 N at 1.01 Å. The sheet bends by 0.4 Å across the cell. The Ge and the H are 2.30 Å apart."}, {"method": "r²SCAN+rVV10, roughly, in the small cell", "above_the_lowest_eV": 1.29, "net_spin_μB": 0, "structure": "One Ge lies 1.35 Å along the normal and 0.21 Å sideways from a site of B, with 3 N at 1.90 (×2) and 2.06 Å. One H lies 1.51 Å from the sheet's middle plane, leaning from its nearest atom, with 1 N at 1.03 Å. The sheet bends by 0.6 Å across the cell. The Ge and the H are 2.42 Å apart."}], "run_times": ["r²SCAN+rVV10 single point in our DFT code (50 atoms): 9 s on 4 vCPUs (AMD EPYC).", "r²SCAN+rVV10 rough relaxations of the search, up to eight in turn, in our DFT code, 17 runs (51 atoms): 43 to 4,431 s each on 4 vCPUs (AMD EPYC, Intel Xeon).", "relaxations with a learned potential, and not DFT (51 atoms): 9 s on one shared H100.", "relaxations with the learned potential PET-MAD, and not DFT (51 atoms): 138 s on 16 vCPUs (AMD EPYC).", "r²SCAN+rVV10 single point in our DFT code, 5 runs (162 to 163 atoms): 28 to 335 s each on 16 vCPUs (AMD EPYC, Intel Xeon).", "r²SCAN+rVV10 relaxation in our DFT code, 9 runs (163 atoms): 105 to 1,732 s each on 16 vCPUs (AMD EPYC, Intel Xeon).", "HSE06 single point in our DFT code (162 atoms): 16 s on one H200.", "HSE06 relaxation in our DFT code, 12 runs (163 atoms): 13 to 44 s each on one H100.", "HSE06 search for a lower electronic state in our DFT code, 4 runs (163 atoms): 27 to 38 s each on one H100.", "r²SCAN+rVV10 search for a lower electronic state in our DFT code, 4 runs (163 atoms): 239 to 1,104 s each on 16 vCPUs (Intel Xeon).", "screened hybrid single point in our DFT code (162 atoms): 33 s on one H200.", "screened hybrid single point with a search for a lower electronic state in our DFT code, 4 runs (163 atoms): 36 to 82 s each on one H100.", "rev-vdW-DF2 single point in our DFT code (162 atoms): 27 s on 16 vCPUs (AMD EPYC).", "rev-vdW-DF2 relaxation with a search for a lower electronic state in our DFT code, 4 runs (163 atoms): 169 to 656 s each on 16 vCPUs (AMD EPYC, Intel Xeon).", "r²SCAN+rVV10 spin–orbit single point in our DFT code (162 atoms): 14 s on one H200.", "r²SCAN+rVV10 spin–orbit single point with a search for a lower electronic state in our DFT code, 3 runs (163 atoms): 12 to 28 s each on one H100."]}